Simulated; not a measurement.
{"material": "Pm-3m TiIr₃(111) on P6/mmm HfB₂(0001)", "family": "joints between two conductors", "design": {"substrate": "HfB2", "film": "TiIr3", "fit": 1}, "method": "One abrupt interface between two stoichiometric slabs in vacuum, at 0 K, with the film strained to the substrate. Indices are on the axes of each space group's standard setting. Each crystal was relaxed beforehand in r²SCAN+rVV10 in VASP. The learned potential PET-MAD ranked its faces and endings, and with D3 chose the arrangement, and but for magnetic metals and some other magnets set the film's thinning and inner displacements and each slab's far face, which DFT holds as they are. r²SCAN+rVV10 in our DFT code (PAW, 480 eV, dipole correction) relaxed up to 6 Å on each side of the interface, and the same atoms of each slab alone, for up to three pairs of endings. The values are those of the pair with the highest work of separation less the cost of its two cuts, which is the potential's less what the bare slabs gain in DFT.", "check_against_measurements": {"summary": "The works were compared with published values for 30 pairs. The 6 pairs of solid elements, whose values rest on estimated surface energies, were 0.27 J/m² off (root mean square), but the 24 of a metal on a carbide, nitride or boride, mostly measured as liquid drops and then raised by 28% (the median by which the solid metals' calculated surface energies exceed their liquids' measured surface tensions), were 1.3 J/m² too high on average, and their differences hardly beat predicting none (1.15 against 1.26 J/m²). The work functions of 41 faces, nearly all of elements, were 0.31 eV off, and 0.11 eV too low on average. Works between other compounds, and the distance, are unchecked. About a fifth of the library was added after this comparison: most of its magnets, ordered alloys and semimetals, every crystal of over 24 atoms, and those with Pr, Nd or a noble gas.", "properties": {"work of separation": {"bar": "missed, with an error in a change of 1.18 J/m², against a bar of 0.45 and 1.44 for predicting no change", "least_change_taken_as_resolved": "1.45 J/m²"}, "contact potential": {"bar": "missed, with an error in a change of 0.41 eV, against a bar of 0.30 and 0.82 for predicting no change", "least_change_taken_as_resolved": "0.45 eV"}}}, "warnings": ["Nothing tests how far the two crystals would react in time, or whether this interface could be grown. Other faces, endings or oxygen contents can give very different values."], "substrate": {"formula": "HfB2", "space_group": "P6/mmm", "lattice_lengths_A": [3.133, 3.133, 3.475], "face": "(0001)", "cells_in_the_ending": 1, "outer_planes_before_relaxing": "Hf, B₂ at 1.7 Å", "on_the_relaxed_bare_face": "each element's outermost atom lies at a depth of 0.0 Å for Hf and 1.7 Å for B", "bare_work_function_eV": 4.82}, "film": {"formula": "TiIr3", "space_group": "Pm-3m", "lattice_lengths_A": [3.841, 3.841, 3.841], "face": "(111)", "cells_in_the_ending": 1, "outer_planes_before_relaxing": "TiIr₃, TiIr₃ at 2.2 Å", "on_the_relaxed_bare_face": "each element's outermost atom lies at a depth of 0.0 Å for Ir and 0.0 Å for Ti", "note": "The lattice lengths are the unstrained crystal's, and the bare levels the strained film's.", "bare_work_function_eV": 5.12}, "fit": "1 cell of TiIr₃(111) on 3 of HfB₂(0001), with [1-10] along [1-100], in 25.5 Å² and 60 atoms; the film is strained by −0.1% and −0.1% in the plane and +0.2% along its normal", "values": {"work_of_separation_J_per_m2": 5.92, "shortest_distance_across_A": 2.72, "contact_potential_eV": 0.3}, "standard_errors": {"work_of_separation_J_per_m2": 0.08, "contact_potential_eV": 0.71, "shortest_distance_across_A": 0.25}, "definitions": {"work_of_separation_J_per_m2": "The energy to part the interface into two relaxed slabs, with the film still strained.", "shortest_distance_across_A": "The shortest distance between an atom of the substrate and one of the film.", "contact_potential_eV": "The film's work function less the substrate's, on the bare faces that join.", "standard_errors": "Rough allowances for tied endings, a field in a slab, charge in r²SCAN's bands or a semimetal's gap on the k-mesh. They aren't statistical, and leave out the method's own error."}, "search": ["the learned potential PET-MAD, with D3's dispersion, relaxed 32 placings of 2 pairs of endings, and has a work of separation of 6.30 J/m² for this one", "HfB₂ ends, before relaxing and in one cell of its face, in Hf, B₂ at 1.7 Å", "TiIr₃ ends, before relaxing and in one cell of its face, in TiIr₃, TiIr₃ at 2.2 Å"], "other_endings": ["in the same DFT with HfB₂ ending in B₂, Hf at 1.7 Å, which ranks 0.14 J/m² behind: contact potential −1.12 eV and work of separation 5.75 J/m², with a bare work function of 6.24 eV for HfB₂ and Ir–B nearest across (its joined cell's furthest atom, of Ti, moved 0.25 Å)", "another pair of endings ties with the first, in this ranking or in the potential's alone, so its values could have come first"], "bonding": "shortest distance across 2.72 Å (Ir–Hf, the film's atom first); contacts within 1.17 times their covalent radii and 0.7 Å of both atoms' shortest: Ir–Hf 23.5 per nm² at 2.72–2.79 Å, Ti–Hf 3.9 per nm² at 2.76 Å", "structure": {"cell_A": [[0.0, 5.426, 0.0], [-4.699, -2.713, 0.0], [0.0, 0.0, 40.32]], "symbols": "B B Hf B B Hf B B Hf B B Hf B B Hf B B Hf B B Hf B B Hf B B Hf B B Hf B B Hf B B Hf Ti Ir Ir Ir Ti Ir Ir Ir Ti Ir Ir Ir Ti Ir Ir Ir Ti Ir Ir Ir Ti Ir Ir Ir", "substrate_atoms": 36, "positions_from_the_learned_potential_A": [[-3.13, 1.81, 7.46], [-1.56, 0.9, 7.46], [-3.13, -0.0, 9.06], [-3.13, 1.81, 10.81], [-1.57, 0.9, 10.81], [-3.13, -0.0, 12.53], [-3.13, 1.81, 14.27], [-1.57, 0.9, 14.27], [-3.13, 0.0, 15.99], [-3.13, 1.81, 17.72], [-1.56, 0.91, 17.73], [-3.14, 0.02, 19.43], [-4.7, -0.91, 7.46], [-3.13, 3.61, 7.46], [-0.0, 5.42, 9.06], [-4.7, -0.91, 10.81], [-3.13, 3.62, 10.81], [0.0, 0.0, 12.53], [-0.0, 1.81, 14.27], [-3.13, -1.81, 14.27], [-4.7, -2.71, 16.0], [-4.7, -0.9, 17.73], [-3.13, -1.8, 17.73], [-4.69, 2.67, 19.37], [-1.56, 4.52, 7.46], [-4.7, 0.9, 7.46], [-1.57, 2.71, 9.06], [-1.57, 4.52, 10.81], [-4.7, 0.9, 10.81], [-1.57, 2.71, 12.53], [-1.57, 4.52, 14.27], [-0.0, 3.62, 14.27], [-1.57, 2.71, 16.0], [-1.57, -0.9, 17.72], [-4.7, 0.91, 17.72], [-1.56, 2.73, 19.43], [-1.57, 3.08, 32.76], [-3.92, 1.71, 32.86], [-3.92, -0.97, 32.86], [-1.59, 0.37, 32.86], [-3.15, 0.37, 30.74], [-0.79, 1.72, 30.69], [-0.79, 4.44, 30.69], [-3.14, 3.08, 30.69], [-0.01, 0.37, 28.47], [-2.36, -0.99, 28.47], [-2.36, 1.73, 28.47], [-0.01, 3.08, 28.47], [-1.57, 3.09, 26.33], [-3.92, 1.72, 26.24], [-3.92, -0.98, 26.24], [-1.58, 0.37, 26.24], [-3.14, 0.34, 23.98], [-0.81, 1.76, 24.05], [-0.79, 4.43, 24.05], [-3.12, 3.08, 24.04], [-0.01, 0.44, 22.11], [-2.31, -1.06, 21.72], [-2.39, 1.68, 21.74], [-0.01, 3.09, 21.72]], "relaxed_positions_A": [[-3.13, 1.81, 7.46], [-1.56, 0.9, 7.46], [-3.13, -0.0, 9.06], [-3.13, 1.81, 10.81], [-1.57, 0.9, 10.81], [-3.13, 0.0, 12.53], [-3.13, 1.81, 14.27], [-1.57, 0.9, 14.27], [-3.13, 0.01, 16.0], [-3.13, 1.83, 17.74], [-1.57, 0.92, 17.74], [-3.13, 0.03, 19.49], [-4.7, -0.91, 7.46], [-3.13, 3.61, 7.46], [-0.0, 5.42, 9.06], [-4.7, -0.91, 10.81], [-3.13, 3.62, 10.81], [0.0, 0.0, 12.53], [0.0, 1.81, 14.27], [-3.13, -1.81, 14.27], [-4.7, -2.7, 16.01], [-4.7, -0.88, 17.74], [-3.13, -1.79, 17.74], [-4.7, 2.74, 19.42], [-1.56, 4.52, 7.46], [-4.7, 0.9, 7.46], [-1.57, 2.71, 9.06], [-1.57, 4.52, 10.81], [-4.7, 0.9, 10.81], [-1.57, 2.71, 12.53], [-1.57, 4.52, 14.27], [0.0, 3.62, 14.27], [-1.57, 2.72, 16.0], [-1.57, -0.88, 17.74], [-4.7, 0.92, 17.74], [-1.57, 2.75, 19.46], [-1.57, 2.85, 32.81], [-3.92, 1.48, 32.91], [-3.91, -1.2, 32.91], [-1.59, 0.14, 32.91], [-3.14, 0.14, 30.79], [-0.79, 1.49, 30.73], [-0.79, 4.21, 30.73], [-3.14, 2.85, 30.73], [-0.01, 0.14, 28.51], [-2.36, -1.22, 28.51], [-2.36, 1.5, 28.51], [-0.01, 2.85, 28.51], [-1.57, 2.86, 26.36], [-3.92, 1.49, 26.29], [-3.92, -1.21, 26.28], [-1.58, 0.14, 26.29], [-3.14, 0.13, 24.05], [-0.8, 1.51, 24.08], [-0.8, 4.19, 24.09], [-3.11, 2.85, 24.09], [0.0, 0.12, 22.18], [-2.33, -1.27, 21.74], [-2.35, 1.47, 21.74], [-0.02, 2.83, 21.74]], "largest_force_eV_per_A": 0.079}, "run_times": ["structure search with the learned potential PET-MAD and D3 (60 atoms): 95 s on 16 vCPUs (Intel Xeon).", "r²SCAN+rVV10 relaxation of a slab in our DFT code, 5 runs (24 to 60 atoms): 58 to 282 s each on 16 vCPUs (AMD EPYC, Intel Xeon).", "r²SCAN+rVV10 single point of a slab in our DFT code, 5 runs (24 to 60 atoms): 42 to 238 s each on 16 vCPUs (AMD EPYC, Intel Xeon)."]}